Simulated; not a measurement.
{"formula": "Ti3NiAl2O", "space_group": "Fd-3m", "property": "vacancy", "of": {"defect": "Ti vacancy", "charge": 0}, "method": {"name": "r²SCAN supercell, relaxed in a fixed cell", "program": "dft", "known_error": "In 25 pure metals the vacancy's energy was 0.3 eV from the measured one on average and up to 1.1 eV off; no alloy or metallic compound was checked, and of magnetic compounds only two oxides, whose O vacancies were 0.3 and 0.9 eV too high."}, "notes": ["It is in a supercell of 56 atoms that repeats every 8.0 Å.", "In the compound the chemical potential of Ti is at most its element's, and wherever it is lower, the vacancy costs less by as much."], "caution": "Some of these results are doubtful; see the notes after them.", "structure": {"origin_choice": 2, "cell": {"a": 11.32}, "sites": [["Ti", "48f", 0.4395, 0.125, 0.125], ["Ni", "16c", 0, 0, 0], ["Al", "32e", 0.2076, 0.2076, 0.2076], ["O", "16d", 0.5, 0.5, 0.5]], "relaxed_in": "r²SCAN", "starting_structure": "a measured one from the Crystallography Open Database"}, "values": {"formation_energy_with_its_atom_put_in_its_element_eV": 2.65, "the_same_with_no_atom_moved_eV": 2.91, "element_as": "ω-Ti (space group P6/mmm, lower in r²SCAN than its usual form)", "change_of_net_moment_muB": 0.0}, "ground_state": {"method": "r²SCAN", "program": "dft", "energy_above_hull_meV_per_atom": 0, "magnetic_order": "none"}, "notes_on_the_results": {"notes": ["Relaxing moves the nearest atoms: 2 O by 0.08 Å outwards.", "A learned potential (PET-OMat) finds the crystal itself ready to distort, which may be its own error, so DFT started from the undistorted crystal. Other minima weren't looked for, and one may be lower."]}, "run_times": {"this_property": ["The learned potential PET-OMat, relaxations of a supercell with a vacancy (55 atoms, 1 defect position): 76 s on 16 vCPUs (AMD EPYC).", "r²SCAN relaxation in a fixed cell, 2 runs (25 k-points): 31 s (56 atoms, 4 steps) and 46 s (55 atoms, 5 steps) on 16 vCPUs (AMD EPYC).", "r²SCAN single point, 5 runs: from 28 s (55 atoms, 25 k-points) to 1.7 min (55 atoms, 196 k-points) on 16 vCPUs (AMD EPYC), summing to 5.6 min.", "r²SCAN single point (28 atoms, 50 k-points): 17 s on 4 vCPUs (AMD EPYC).", "Together these used 2.2 vCPU-hours.", "Its runs, timed or not, include those on the perfect crystal, but not any shared ones behind its element's energy."]}}